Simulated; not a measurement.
{"material": "Au(111) on RuO₂(101) (rutile structure)", "family": "metal films on metallic oxides", "design": {"metal": "Au(111)", "substrate": "RuO2(101)"}, "interface": "Au(111) on RuO₂(101) (rutile structure)", "metal_structure": "fcc", "model": "A clean film on a clean face, at 0 K. It is strained to a common cell with at least six of its atoms to a layer, and never to a smaller one or a multiple of that, even where the two lattices match, so it usually meets the face at many different sites. The work of adhesion is the work to part them, or twice the metal's surface energy if that is less. The contact angle follows from it by the Young–Dupré equation.", "method": "r²SCAN+rVV10 with PAW at 450 eV, in the DFT code. The learned potential PET-MAD searched for the face's reconstruction and the film's placing, and DFT relaxed the lowest that it found, with the ceramic's lower half held and the film's outer layers rigid. There is no dipole correction. Each material's crystal and surface energy, and an insulator's band edges, were calculated once beforehand, and aren't among this design's timed runs.", "check_against_measurements": {"summary": "No measurement of wetting was found for these crystals, so the values are unchecked. On insulating oxides and halides, the same method's changes were 0.73 J/m² off, against 0.84 for predicting none.", "properties": {}}, "known_limit": "There is no Hubbard U, and no spin unless the metal is a magnet, so the oxide's metal ions at the cut face may be poorly described.", "work_of_adhesion_J_per_m2": 1.08, "work_to_part_J_per_m2": 1.08, "work_to_part_before_sides_relax_J_per_m2": 1.24, "work_to_part_by_PET_MAD_J_per_m2": 0.46, "contact_angle_degrees": 97, "metal_surface_energy_J_per_m2": 1.22, "ceramic_surface_energy_mean_of_both_faces_J_per_m2": 1.82, "first_layer_above_highest_ceramic_atom_angstrom": 2.09, "first_layer_to_nearest_ceramic_atom": {"Au–O": {"least_angstrom": 2.28, "mean_angstrom": 2.59}, "Au–Ru": {"least_angstrom": 2.83, "mean_angstrom": 3.11}}, "in_the_top_angstrom_of_a_cell_of_the_bare_face": "2 O and 2 Ru", "area_angstrom2": 97.2, "film_principal_strains": [0.0407, -0.0132], "angle_as_laid_between_film_shortest_in_plane_bond_and_face_shortest_repeat_degrees": 16.9, "k_mesh": [3, 3, 1], "crystals": ["RuO₂ is indexed in P42/mnm, with a = 4.467 Å, c = 3.104 Å, as DFT relaxed it. It started from the Crystallography Open Database's entry 9007541, which PET-MAD relaxed first."], "structure_relaxed_by_PET_MAD": {"cell_angstrom": [[-5.439, 8.934, 0.0], [-5.439, -8.934, 0.0], [0.0, 0.0, 29.288]], "elements": ["O", "O", "O", "O", "O", "O", "O", "O", "Ru", "Ru", "Ru", "Ru", "Ru", "Ru", "Ru", "Ru", "O", "O", "O", "O", "O", "O", "O", "O", "O", "O", "O", "O", "O", "O", "O", "O", "Ru", "Ru", "Ru", "Ru", "Ru", "Ru", "Ru", "Ru", "O", "O", "O", "O", "O", "O", "O", "O", "O", "O", "O", "O", "O", "O", "O", "O", "Ru", "Ru", "Ru", "Ru", "Ru", "Ru", "Ru", "Ru", "O", "O", "O", "O", "O", "O", "O", "O", "O", "O", "O", "O", "O", "O", "O", "O", "Ru", "Ru", "Ru", "Ru", "Ru", "Ru", "Ru", "Ru", "O", "O", "O", "O", "O", "O", "O", "O", "Au", "Au", "Au", "Au", "Au", "Au", "Au", "Au", "Au", "Au", "Au", "Au", "Au", "Au", "Au", "Au", "Au", "Au", "Au", "Au", "Au", "Au", "Au", "Au", "Au", "Au", "Au", "Au", "Au", "Au", "Au", "Au", "Au", "Au", "Au", "Au", "Au", "Au", "Au", "Au", "Au", "Au", "Au", "Au", "Au", "Au", "Au", "Au", "Au", "Au", "Au", "Au"], "positions_angstrom": [[-4.715, 7.638, 5.501], [-4.715, 3.171, 5.501], [-4.715, -5.763, 5.501], [-4.715, -1.296, 5.501], [-7.435, -0.942, 5.5], [-7.435, -5.409, 5.5], [-7.435, 3.525, 5.5], [-1.996, -0.942, 5.5], [-3.49, 4.348, 6.234], [-3.49, -0.119, 6.234], [-8.929, -0.119, 6.234], [-3.49, -4.586, 6.234], [-6.209, -2.117, 6.234], [-6.209, -6.584, 6.234], [-6.209, 2.35, 6.234], [-6.209, 6.817, 6.234], [-7.848, -3.133, 6.985], [-2.409, 1.334, 6.985], [-7.848, 1.334, 6.985], [-2.409, -3.133, 6.985], [-5.129, 5.364, 6.985], [-5.129, 0.897, 6.985], [-5.129, -8.037, 6.985], [-5.129, -3.57, 6.985], [-6.439, -1.361, 7.987], [-6.439, -5.828, 7.987], [-6.439, 3.106, 7.987], [-0.999, -1.361, 7.987], [-9.158, -0.874, 7.987], [-3.719, 3.593, 7.987], [-3.719, -5.341, 7.987], [-3.719, -0.874, 7.987], [-5.311, 4.484, 8.744], [-5.311, 0.017, 8.744], [-10.75, 0.017, 8.744], [-5.311, -4.45, 8.744], [-8.031, -2.252, 8.743], [-2.591, 2.215, 8.743], [-8.031, 2.215, 8.743], [-2.591, -2.252, 8.743], [-4.193, 5.831, 9.532], [-4.193, 1.364, 9.532], [-9.632, 1.364, 9.532], [-4.193, -3.103, 9.532], [-6.912, -3.598, 9.532], [-1.473, 0.869, 9.532], [-6.912, 0.869, 9.532], [-6.912, 5.336, 9.532], [-8.202, -1.384, 10.524], [-2.763, 3.076, 10.523], [-8.201, 3.083, 10.53], [-2.764, -1.38, 10.522], [-5.488, -0.852, 10.52], [-5.484, -5.319, 10.526], [-5.487, 3.615, 10.525], [-5.476, 8.085, 10.525], [-7.097, -4.486, 11.32], [-1.639, -0.004, 11.313], [-7.095, -0.006, 11.31], [-7.092, 4.463, 11.324], [-4.365, 6.711, 11.321], [-4.37, 2.238, 11.307], [-4.368, -6.688, 11.327], [-4.373, -2.225, 11.312], [-5.997, -3.075, 12.062], [-5.972, -7.544, 12.08], [-5.984, 1.389, 12.065], [-5.98, 5.871, 12.066], [-8.719, -3.646, 12.065], [-3.253, 0.842, 12.067], [-8.7, 0.842, 12.078], [-3.263, -3.617, 12.062], [-9.963, -1.369, 13.105], [-4.54, 3.087, 13.068], [-4.542, -5.807, 13.096], [-4.559, -1.362, 13.076], [-7.27, -0.867, 13.066], [-7.276, -5.353, 13.1], [-7.262, 3.618, 13.113], [-1.808, -0.873, 13.068], [-3.479, 4.498, 13.853], [-3.43, 0.029, 13.824], [-8.857, 0.05, 13.879], [-3.463, -4.393, 13.87], [-6.203, -2.279, 13.834], [-6.147, -6.737, 13.874], [-6.152, 2.183, 13.839], [-6.157, 6.66, 13.852], [-7.754, -3.114, 14.519], [-2.21, 1.262, 14.578], [-7.663, 1.36, 14.546], [-2.292, -3.056, 14.543], [-5.052, 5.291, 14.54], [-4.945, 0.882, 14.549], [-4.915, -7.982, 14.578], [-5.014, -3.553, 14.531], [-2.588, -2.149, 16.642], [-4.816, -0.094, 16.643], [-5.476, -2.834, 16.718], [-6.349, -5.605, 16.608], [-1.908, 0.589, 16.741], [-6.845, 2.014, 16.734], [-7.755, -0.779, 16.59], [-8.38, -3.524, 16.744], [-3.833, 2.776, 16.615], [-3.46, -4.992, 16.662], [-9.847, 1.26, 16.785], [-5.178, 7.455, 16.577], [-5.943, 4.667, 16.71], [-1.395, -1.017, 19.018], [-3.514, 1.076, 19.052], [-4.279, -1.67, 18.997], [-5.129, -4.448, 19.074], [-6.029, -7.196, 19.088], [-5.582, 3.096, 19.048], [-6.417, 0.348, 19.046], [-7.19, -2.37, 19.042], [-2.629, 3.812, 19.063], [-7.646, 5.156, 19.041], [-8.539, 2.39, 19.086], [-9.341, -0.362, 19.056], [-4.711, 5.862, 19.041], [-0.124, 0.116, 21.421], [-2.216, 2.178, 21.421], [-3.053, -0.571, 21.421], [-3.89, -3.32, 21.421], [-4.726, -6.068, 21.421], [-4.308, 4.24, 21.421], [-5.145, 1.491, 21.421], [-5.982, -1.258, 21.421], [-6.818, -4.007, 21.421], [-6.4, 6.302, 21.421], [-7.237, 3.553, 21.421], [-8.074, 0.804, 21.421], [-8.91, -1.945, 21.421], [-2.634, -2.174, 23.788], [-4.726, -0.112, 23.788], [-5.563, -2.861, 23.788], [-6.4, -5.61, 23.788], [-1.797, 0.575, 23.788], [-6.818, 1.949, 23.788], [-7.655, -0.8, 23.788], [-8.492, -3.549, 23.788], [-3.89, 2.636, 23.788], [-3.471, -4.923, 23.788], [-9.747, 1.262, 23.788], [-5.145, 7.447, 23.788], [-5.982, 4.698, 23.788]]}, "structure_relaxed_by_DFT": {"cell_angstrom": [[-5.439, 8.934, 0.0], [-5.439, -8.934, 0.0], [0.0, 0.0, 29.288]], "elements": ["O", "O", "O", "O", "O", "O", "O", "O", "Ru", "Ru", "Ru", "Ru", "Ru", "Ru", "Ru", "Ru", "O", "O", "O", "O", "O", "O", "O", "O", "O", "O", "O", "O", "O", "O", "O", "O", "Ru", "Ru", "Ru", "Ru", "Ru", "Ru", "Ru", "Ru", "O", "O", "O", "O", "O", "O", "O", "O", "O", "O", "O", "O", "O", "O", "O", "O", "Ru", "Ru", "Ru", "Ru", "Ru", "Ru", "Ru", "Ru", "O", "O", "O", "O", "O", "O", "O", "O", "O", "O", "O", "O", "O", "O", "O", "O", "Ru", "Ru", "Ru", "Ru", "Ru", "Ru", "Ru", "Ru", "O", "O", "O", "O", "O", "O", "O", "O", "Au", "Au", "Au", "Au", "Au", "Au", "Au", "Au", "Au", "Au", "Au", "Au", "Au", "Au", "Au", "Au", "Au", "Au", "Au", "Au", "Au", "Au", "Au", "Au", "Au", "Au", "Au", "Au", "Au", "Au", "Au", "Au", "Au", "Au", "Au", "Au", "Au", "Au", "Au", "Au", "Au", "Au", "Au", "Au", "Au", "Au", "Au", "Au", "Au", "Au", "Au", "Au"], "positions_angstrom": [[-4.715, 7.638, 5.501], [-4.715, 3.171, 5.501], [-4.715, -5.763, 5.501], [-4.715, -1.296, 5.501], [-7.435, -0.942, 5.5], [-7.435, -5.409, 5.5], [-7.435, 3.525, 5.5], [-1.996, -0.942, 5.5], [-3.49, 4.348, 6.234], [-3.49, -0.119, 6.234], [-8.929, -0.119, 6.234], [-3.49, -4.586, 6.234], [-6.209, -2.117, 6.234], [-6.209, -6.584, 6.234], [-6.209, 2.35, 6.234], [-6.209, 6.817, 6.234], [-7.848, -3.133, 6.985], [-2.409, 1.334, 6.985], [-7.848, 1.334, 6.985], [-2.409, -3.133, 6.985], [-5.129, 5.364, 6.985], [-5.129, 0.897, 6.985], [-5.129, -8.037, 6.985], [-5.129, -3.57, 6.985], [-6.439, -1.361, 7.987], [-6.439, -5.828, 7.987], [-6.439, 3.106, 7.987], [-0.999, -1.361, 7.987], [-9.158, -0.874, 7.987], [-3.719, 3.593, 7.987], [-3.719, -5.341, 7.987], [-3.719, -0.874, 7.987], [-5.311, 4.484, 8.744], [-5.311, 0.017, 8.744], [-10.75, 0.017, 8.744], [-5.311, -4.45, 8.744], [-8.031, -2.252, 8.743], [-2.591, 2.215, 8.743], [-8.031, 2.215, 8.743], [-2.591, -2.252, 8.743], [-4.193, 5.831, 9.532], [-4.193, 1.364, 9.532], [-9.632, 1.364, 9.532], [-4.193, -3.103, 9.532], [-6.912, -3.598, 9.532], [-1.473, 0.869, 9.532], [-6.912, 0.869, 9.532], [-6.912, 5.336, 9.532], [-8.193, -1.379, 10.526], [-2.757, 3.086, 10.52], [-8.192, 3.093, 10.529], [-2.756, -1.376, 10.523], [-5.477, -0.861, 10.52], [-5.475, -5.326, 10.527], [-5.476, 3.61, 10.526], [-5.467, 8.077, 10.524], [-7.095, -4.488, 11.313], [-1.639, -0.008, 11.31], [-7.088, -0.009, 11.308], [-7.087, 4.464, 11.32], [-4.362, 6.709, 11.316], [-4.369, 2.234, 11.302], [-4.364, -6.69, 11.323], [-4.374, -2.231, 11.312], [-6.0, -3.084, 12.06], [-5.973, -7.55, 12.069], [-5.975, 1.377, 12.059], [-5.976, 5.867, 12.062], [-8.72, -3.643, 12.062], [-3.254, 0.844, 12.056], [-8.692, 0.848, 12.076], [-3.26, -3.614, 12.056], [-9.97, -1.374, 13.085], [-4.548, 3.07, 13.062], [-4.546, -5.817, 13.084], [-4.568, -1.368, 13.063], [-7.272, -0.864, 13.064], [-7.28, -5.354, 13.073], [-7.264, 3.61, 13.089], [-1.816, -0.868, 13.063], [-3.488, 4.476, 13.838], [-3.457, 0.031, 13.811], [-8.878, 0.041, 13.868], [-3.469, -4.408, 13.857], [-6.214, -2.281, 13.83], [-6.171, -6.736, 13.865], [-6.176, 2.176, 13.831], [-6.171, 6.666, 13.846], [-7.756, -3.149, 14.505], [-2.242, 1.272, 14.538], [-7.688, 1.345, 14.526], [-2.304, -3.069, 14.501], [-5.054, 5.3, 14.51], [-4.978, 0.873, 14.526], [-4.945, -7.989, 14.542], [-5.015, -3.556, 14.503], [-2.558, -2.118, 16.594], [-4.813, -0.057, 16.637], [-5.449, -2.8, 16.689], [-6.349, -5.587, 16.55], [-1.908, 0.633, 16.705], [-6.831, 2.068, 16.694], [-7.74, -0.744, 16.55], [-8.328, -3.473, 16.718], [-3.827, 2.829, 16.545], [-3.466, -4.958, 16.636], [-9.836, 1.282, 16.73], [-5.17, 7.489, 16.527], [-5.916, 4.711, 16.666], [-1.374, -1.017, 18.946], [-3.52, 1.093, 18.958], [-4.25, -1.668, 18.95], [-5.123, -4.452, 18.978], [-6.03, -7.193, 18.993], [-5.556, 3.112, 18.976], [-6.422, 0.367, 18.955], [-7.168, -2.354, 18.983], [-2.608, 3.818, 18.972], [-7.638, 5.156, 18.949], [-8.535, 2.391, 18.993], [-9.33, -0.359, 18.964], [-4.697, 5.873, 18.948], [-0.115, 0.104, 21.273], [-2.207, 2.166, 21.273], [-3.044, -0.583, 21.273], [-3.881, -3.332, 21.273], [-4.718, -6.081, 21.273], [-4.3, 4.228, 21.273], [-5.136, 1.479, 21.273], [-5.973, -1.27, 21.273], [-6.81, -4.019, 21.273], [-6.392, 6.289, 21.273], [-7.228, 3.54, 21.273], [-8.065, 0.792, 21.273], [-8.902, -1.957, 21.273], [-2.626, -2.186, 23.64], [-4.718, -0.125, 23.64], [-5.555, -2.874, 23.64], [-6.392, -5.622, 23.64], [-1.789, 0.563, 23.64], [-6.81, 1.937, 23.64], [-7.647, -0.812, 23.64], [-8.484, -3.561, 23.64], [-3.881, 2.624, 23.64], [-3.463, -4.935, 23.64], [-9.739, 1.25, 23.64], [-5.136, 7.435, 23.64], [-5.973, 4.686, 23.64]]}, "run_times": ["search of a film's placings with PET-MAD (148 atoms): 79 s on 16 vCPUs (AMD EPYC).", "r²SCAN+rVV10 relaxation of a slab, 5 runs (52 to 148 atoms): 49 to 330 s each on 16 vCPUs (AMD EPYC)."]}